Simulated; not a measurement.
{"formula": "CCl2F2", "space_group": "Fdd2", "property": "band gap under pressure", "method": {"name": "r²SCAN+rVV10, from cells of slightly less and more volume with the shape and atoms relaxed, at 0 K", "program": "dft", "known_error": "In our tests of r²SCAN on nine mostly stiff crystals without moments, the gap's dE/d ln V was on average 1.0 eV from the measured one and its dE/dP 7 meV per GPa, though a soft crystal's error per GPa can be many times that."}, "notes": ["Its molecules, chains or layers are only weakly bound to one another, so the modulus, and any slope per GPa, is rough.", "The remaining notes are on the crystal's structure and ground state.", "In a crystal of molecules, the gap in r²SCAN+rVV10 was typically 35 to 45% narrower than by G₀W₀ in our tests."], "caution": "Some of these results are doubtful; see the notes after them.", "structure": {"cell": {"a": 10.112, "b": 14.716, "c": 5.047}, "sites": [["C", "8a", 0, 0, 0], ["Cl", "16b", 0.1151, 0.215, 0.4459], ["F", "16b", 0.0379, 0.0684, 0.8438]], "relaxed_in": "r²SCAN+rVV10", "starting_structure": "a calculated one from the Materials Project"}, "values": {"gap_slope_with_pressure_meV_per_GPa": -73.0, "gap_slope_with_log_volume_eV": 0.67, "least_direct_gap_slope_with_log_volume_eV": 0.67, "hydrostatic_bulk_modulus_GPa": 9.1}, "ground_state": {"method": "r²SCAN+rVV10", "program": "dft", "energy_above_hull_meV_per_atom": 29, "band_gap_eV": 5.98, "magnetic_order": "none"}, "notes_on_the_results": {"notes": ["With 2% less and more volume (steps of 0.02 in ln V), and the shape and atoms relaxed, the pressure changes by +0.20 and −0.17 GPa, which is a bulk modulus of 9.1 GPa. Each 1% of volume changes a by 0.36%, b by 0.38% and c by 0.26%.", "The r²SCAN+rVV10 gap changes by −13 meV when squeezed and by +14 meV when stretched, so dE/d ln V is 0.67 eV and dE/dP is −73.0 meV per GPa.", "The gap stays direct, so the least direct gap has nearly the same slope.", "A slope of under 1 eV in the volume is within the method's error, so even its sign is unsure."]}, "run_times": {"this_property": ["r²SCAN+rVV10 relaxation in a fixed cell, 8 runs (10 atoms, 240 k-points): from 6 s (1 step) to 22 s (5 steps) on 16 vCPUs (Intel Xeon), summing to 1.8 min.", "r²SCAN+rVV10 single point with band energies, 3 runs (10 atoms, 75 k-points, bands at 31 k-points): 11 to 12 s each on 4 vCPUs (Intel Xeon), summing to 34 s.", "Together these used 30 vCPU-minutes."]}}